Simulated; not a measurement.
{"formula": "Au4Al", "space_group": "Cmmm", "property": "electric field gradients and quadrupole couplings", "method": {"name": "r²SCAN", "program": "dft", "known_error": "These runs use's own PAW data, which differ from the ground state's."}, "notes": ["The gradients are for atoms at rest. Vzz is the tensor's principal value of largest size. A coupling is the size of eQVzz/h, for the isotope's tabulated quadrupole moment Q (Stone, IAEA, INDC(NDS)-0833, 2021). A site's number counts its element's sites in the structure's order.", "Spin–orbit coupling is left out, which can move the gradients at and beside Au. In our tests it moved some heavy elements' by next to nothing, and Bi's in Bi₂Se₃ by over half."], "caution": "Some of these results are doubtful; see the notes after them.", "structure": {"cell": {"a": 4.286, "b": 9.856, "c": 4.282}, "sites": [["Au", "4i", 0, 0.3524, 0], ["Au", "4j", 0, 0.1465, 0.5], ["Al", "2a", 0, 0, 0]], "relaxed_in": "r²SCAN", "starting_structure": "a calculated one from the Alexandria database"}, "values": {"sites": {"Au1": {"Vzz_1e21_V_per_m2": -6.11, "asymmetry": 0.48, "Vzz_axis": "along b", "isotope": "197Au", "quadrupole_coupling_size_MHz": 80.8, "highest_NQR_line_MHz": 42.0}, "Au2": {"Vzz_1e21_V_per_m2": -4.88, "asymmetry": 0.03, "Vzz_axis": "along b (towards a neighbouring Au)", "isotope": "197Au", "quadrupole_coupling_size_MHz": 64.6, "highest_NQR_line_MHz": 32.3}, "Al": {"Vzz_1e21_V_per_m2": 1.03, "asymmetry": 0.0, "isotope": "27Al", "quadrupole_coupling_size_MHz": 3.65, "highest_NQR_line_MHz": 1.09}}}, "ground_state": {"method": "r²SCAN", "program": "dft", "energy_above_hull_meV_per_atom": 22, "magnetic_order": "none"}, "notes_on_the_results": {"notes": ["By Löwdin's projections in the DFT code, Au1's d orbitals hold 9.71 electrons, and dxy + dx²−y² − (dxz + dyz)/2 − dz² is +0.03, with z along the axis of Vzz; Au2's d orbitals hold 9.72 electrons, and dxy + dx²−y² − (dxz + dyz)/2 − dz² is +0.01, with z along the axis of Vzz. These counts move charge from anions to cations, so they compare only between sites with like neighbours, and to about 0.03 electron. A positive imbalance makes Vzz more positive, but uneven p orbitals, which aren't counted, often outweigh it.", "The gradient at Au1 and Au2 is less sure than the known error says. Those of linear gold(I) were 11 to 38% too small, and those of square-planar gold(III) up to 1.9 mm/s off, most of all where the measured one is near zero.", "At Al, a coarser mesh of k-points may change the gradient by up to a quarter, or by 0.04 × 10²¹ V/m² where it is small.", "The remaining notes are on the crystal's structure and ground state.", "The crystal lies 22 meV per atom above another structure of this formula, a measured one (COD 1523317) in space group P2_13."]}, "run_times": {"this_property": ["r²SCAN single point with electric field gradients (5 atoms, 4,500 k-points): 56 s on 4 vCPUs (Intel Xeon).", "r²SCAN single point with electric field gradients on a coarser k-mesh as a check (5 atoms, 2,048 k-points): 20 s on 4 vCPUs (Intel Xeon).", "r²SCAN single point (5 atoms, 972 k-points): 14 s on 4 vCPUs (AMD EPYC).", "Together these used 6.0 vCPU-minutes."]}}